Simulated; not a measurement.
{"formula": "YMn5Si3", "space_group": "Cmcm", "property": "magnetic ground state among collinear orders", "method": {"name": "r²SCAN", "program": "dft", "known_error": "On metals of V to Ni other than oxides and halides in our tests, it told rightly whether a magnet has a net moment or is an antiferromagnet in 82 of 96, made strong magnets' net moments 14% too large on average, and gave moments to 13 of 22 that have no magnetic order. Its competing phases and elements may have used any of our builds. Put on one zero, their energies agreed within 0.13 meV per atom in nine of ten, but about one magnetic run in fifty ended in another state."}, "notes": ["The moments are spins alone, and a site's is that within a sphere whose radius is about 0.4 of its atom's shortest bond.", "A label such as Mn1 counts that element's sites, in the structure's order.", "Plain r²SCAN's moments in the antiferromagnetic metals that we tested were about right where the measured ones are large, but 1 to 2 μB too high where those are about 2 μB or less. Plain r²SCAN also gives moments, small or large, to many metals that have no magnetic order.", "r²SCAN's large moments on Mn made several metals' volumes over 5% too large in our tests."], "caution": "Some of these results are doubtful; see the notes after them.", "values": {"magnetic_order": "antiferromagnetic", "kind_of_order_is_decided_in_this_method": true, "net_moment_μB_per_formula_unit": 0.0, "site_moments_μB": {"Mn1": [2.4, -2.4], "Mn2": [3.28, -3.28, 2.76, -2.76], "Mn3": [2.74, -2.74, 2.46, -2.46], "Si2": [0.08, -0.08]}, "list_of_orders": [{"order": "the ground state's order (spins opposed in all of the Mn3–Mn3 pairs at 2.48 Å, half of the Mn1–Mn2 pairs at 2.50 Å, none of the Mn1–Mn3 pairs at 2.63 Å and all of the Mn2–Mn2 pairs at 2.67 Å)", "energy_meV_per_magnetic_atom": -113}, {"order": "spins opposed in all of the Mn3–Mn3 pairs at 2.48 Å, none of the Mn1–Mn2 pairs at 2.50 Å, none of the Mn1–Mn3 pairs at 2.63 Å and all of the Mn2–Mn2 pairs at 2.67 Å", "energy_meV_per_magnetic_atom": -105}, {"order": "spins opposed in all of the Mn3–Mn3 pairs at 2.48 Å, all of the Mn1–Mn2 pairs at 2.50 Å, none of the Mn1–Mn3 pairs at 2.63 Å and all of the Mn2–Mn2 pairs at 2.67 Å", "energy_meV_per_magnetic_atom": -97}, {"order": "parallel spins", "energy_meV_per_magnetic_atom": 0}]}, "structure": {"cell": {"a": 3.811, "b": 12.433, "c": 11.592}, "sites": [["Y", "4c", 0, 0.1619, 0.25], ["Mn", "4a", 0, 0, 0], ["Mn", "8f", 0, 0.1947, 0.5546], ["Mn", "8f", 0, 0.4398, 0.1428], ["Si", "4c", 0, 0.8776, 0.25], ["Si", "8f", 0, 0.3866, 0.5588]], "relaxed_in": "r²SCAN", "starting_structure": "a calculated one from the Alexandria database"}, "ground_state": {"method": "r²SCAN", "program": "dft", "energy_above_hull_meV_per_atom": 107}, "notes_on_the_results": {"notes": ["By their coarse meshes of k-points, the list's energies can be several meV off.", "Spins are opposed in all of the Mn3–Mn3 pairs at 2.48 Å and in half of the Mn1–Mn2 pairs at 2.50 Å.", "This is the lowest state found from 99 collinear starts. The list's distances and energies, per Mn, are from rougher runs with fewer k-points, on one structure close to the final one. With the two compared states relaxed and with the full k-points, this state lies 92 meV per Mn below parallel spins. The list leaves out further states, from −86 up.", "By our own fit to the orders' energies, the couplings compete. So a non-collinear order, which this search leaves out, may be lower.", "In its magnetic order, a distortion shifts atoms by up to 0.10 Å, which is averaged out in the structure that is given."]}}